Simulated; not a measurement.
{"formula": "Rb3H6TeO6Cl3", "space_group": "R-3c", "property": "band gap under pressure", "method": {"name": "r²SCAN, from cells of slightly less and more volume with the shape and atoms relaxed, at 0 K", "program": "dft", "known_error": "In our tests of r²SCAN on nine mostly stiff crystals without moments, the gap's dE/d ln V was on average 1.0 eV from the measured one and its dE/dP 7 meV per GPa, though a soft crystal's error per GPa can be many times that."}, "notes": ["The slopes leave out spin–orbit coupling, which can change them.", "The remaining notes are on the crystal's structure and ground state.", "The gap in r²SCAN is typically 20 to 30% too narrow, by our tests."], "caution": "Some of these results are doubtful; see the notes after them.", "structure": {"cell": {"a": 14.614, "c": 10.533}, "sites": [["Rb", "18e", 0.4539, 0, 0.25], ["H", "36f", 0.0599, 0.1459, 0.3469], ["Te", "6b", 0, 0, 0], ["Cl", "18e", 0.2349, 0, 0.25], ["O", "36f", 0.022, 0.1197, 0.8995]], "relaxed_in": "r²SCAN", "starting_structure": "a calculated one from the Materials Project"}, "values": {"gap_slope_with_pressure_meV_per_GPa": 55.8, "gap_slope_with_log_volume_eV": -0.96, "least_direct_gap_slope_with_log_volume_eV": null, "hydrostatic_bulk_modulus_GPa": 17.2}, "ground_state": {"method": "r²SCAN", "program": "dft", "energy_above_hull_meV_per_atom": 0, "band_gap_eV": 4.33, "band_gap_with_spin_orbit_eV": 4.32, "magnetic_order": "none"}, "notes_on_the_results": {"notes": ["With 2% less and more volume (steps of 0.02 in ln V), and the shape and atoms relaxed, the pressure changes by +0.37 and −0.32 GPa, which is a bulk modulus of 17.2 GPa. Each 1% of volume changes a by 0.17% and c by 0.67%.", "The r²SCAN gap changes by +18 meV when squeezed and by −20 meV when stretched, so dE/d ln V is −0.96 eV and dE/dP is 55.8 meV per GPa.", "The least direct gap changes by +18 meV when squeezed and by −28 meV when stretched. Those make no single slope. The squeezed side alone gives a dE/d ln V of −0.88 eV and the stretched side −1.40, and neither counts as a result.", "A slope of under 1 eV in the volume is within the method's error, so even its sign is unsure."]}, "run_times": {"this_property": ["r²SCAN relaxation in a fixed cell, 7 runs (38 atoms, 4×4×4 k-mesh): from 14 s (1 step) to 25 s (4 steps) on 16 vCPUs (AMD EPYC), summing to 2.2 min.", "r²SCAN single point with band energies, 3 runs (38 atoms, 3×3×3 k-mesh): from 9 s (bands at 16 k-points) to 11 s (bands at 17 k-points) on 16 vCPUs (AMD EPYC), summing to 30 s.", "Together these used 44 vCPU-minutes."]}}